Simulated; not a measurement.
{"formula": "Ti5SnSi2", "space_group": "I4/mcm", "property": "Mössbauer parameters", "of": {"nucleus": "119Sn"}, "method": {"name": "r²SCAN", "program": "dft", "known_error": "In our tests its isomer shifts missed 27 measured ones by 0.12 mm/s on average, and its splittings were typically a quarter off, and too large for tin(II)."}, "notes": ["The parameters are for atoms at rest. Velocities are for the γ ray of 23.87 keV. The splitting has the sign of eQVzz, for the excited level's tabulated quadrupole moment Q of −132 mb (Stone, IAEA, INDC(NDS)-0833, 2021).", "The hyperfine field rests on the calculated magnetic order, leaves out its orbital and dipolar parts, and isn't given as a value. At Sb in Pd₂MnSb it was 15% too large (Phys. Rev. C 13, OSTI 7362589).", "The isomer shift is against CaSnO₃ or SnO₂, from the density at the nucleus by a straight line that is fitted to the measured shifts of 27 sites. How well it ranks similar crystals hasn't been tested.", "Spin–orbit coupling is left out, which can move the gradients at and beside Sn. In our tests it moved some heavy elements' by next to nothing, and Bi's in Bi₂Se₃ by over half.", "The gradients are those of the magnetic state, whose order, uneven filling of the orbitals or slight distortion can give a site a gradient or an asymmetry that the structure's symmetry forbids.", "The remaining notes are on the crystal's structure and ground state.", "r²SCAN can give a metal moments that are too large, or that the real one lacks, and can choose the wrong order."], "values": {"sites": {"Sn": {"isomer_shift_mm_per_s": 1.65, "quadrupole_splitting_mm_per_s": -0.35, "Vzz_1e21_V_per_m2": 4.26, "asymmetry": 0, "Vzz_axis": "along c (towards a neighbouring Ti)", "contact_hyperfine_field_T": null}}}, "structure": {"cell": {"a": 6.682, "c": 11.927}, "sites": [["Ti", "4c", 0, 0, 0], ["Ti", "16l", 0.1639, 0.6639, 0.1427], ["Sn", "4a", 0, 0, 0.25], ["Si", "8h", 0.3696, 0.8696, 0]], "relaxed_in": "r²SCAN", "starting_structure": "a calculated one from the Alexandria database"}, "ground_state": {"method": "r²SCAN", "program": "dft", "energy_above_hull_meV_per_atom": 34, "magnetic_order": "antiferromagnetic"}, "notes_on_the_results": {"notes": ["At Sn the calculation gives a contact hyperfine field of zero.", "By Löwdin's projections, Sn's valence shell holds 1.36 s and 3.42 p electrons, of which the p orbital along the axis of Vzz holds 1.13 electrons, and the two across it 1.14 each on average. These counts move charge from anions to cations, so they compare only between sites with like neighbours, and to about 0.03 electron. In our tests an imbalance of under 0.2 electron followed the gradient poorly. In a few test crystals an s electron was worth about +3.6 mm/s of shift, and a p electron −0.4."]}, "run_times": {"this_property": ["r²SCAN single point with electric field gradients, 2 runs (32 atoms, spin-polarised): 34 s (100 k-points) and 45 s (192 k-points) on 16 vCPUs (AMD EPYC).", "r²SCAN single point (32 atoms, 216 k-points, spin-polarised): 64 s on 16 vCPUs (AMD EPYC).", "Together these used 38 vCPU-minutes."]}}